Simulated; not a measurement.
{"formula": "ZrRh2Pt", "space_group": "P4/mmm", "property": "surface energy and work function", "of": {"face": "(0 0 1)", "terminations": ["ZrPt, with 2 Rh at 1.95 Å beneath it as cut", "2 Rh, with ZrPt at 1.95 Å beneath it as cut"]}, "method": {"name": "r²SCAN on a slab", "program": "dft", "known_error": "In our r²SCAN tests, work functions were 0.2 eV too low on average and up to 0.7 (37 faces of 16 crystals), and five elements' mean surface energies within 21% of measurement; compounds' are untested."}, "notes": ["The surface stress is rough: in our test on one face of a metal, it went from 0.8 to 1.9 N/m with the mesh and the thickness.", "The cut breaks 25.2 Rh–Pt (2.79 Å) and 25.2 Zr–Rh (2.79 Å) bonds per nm², for the two new faces together.", "The slab's two sides differ, so its energy and stress are their means, and any pair of numbers is in the order of the terminations.", "The slab is bare and stoichiometric. A learned potential (PET-OMat) chose its cut and starting positions, from which r²SCAN relaxed it, with its middle held. A reconstruction may have been missed, and no other thickness was tried.", "The values leave out spin–orbit coupling."], "structure": {"cell": {"a": 3.986, "c": 3.896}, "sites": [["Zr", "1a", 0, 0, 0], ["Rh", "2e", 0, 0.5, 0.5], ["Pt", "1c", 0.5, 0.5, 0]], "relaxed_in": "r²SCAN", "starting_structure": "a calculated one from the Alexandria database", "slab": {"atoms": 16, "thickness_A": 15.6, "surface_cell": {"a": 3.99, "b": 3.99, "gamma": 90.0}}}, "values": {"mean_surface_energy_J_per_m2": 2.5, "work_function_eV": [4.6, 4.7], "mean_tensile_surface_stress_averaged_over_directions_N_per_m": 2.0, "outer_atoms_move_out_from_slab_middle_A": [{"Zr": -0.09, "Pt": -0.05}, {"Rh": -0.08}]}, "ground_state": {"method": "r²SCAN", "program": "dft", "energy_above_hull_meV_per_atom": 0, "magnetic_order": "none"}, "notes_on_the_results": {"notes": ["Another cut of this face gives 2.64 J/m²."]}, "run_times": {"this_property": ["The learned potential PET-OMat, first guess at the structure, which DFT may not use (4 atoms): 9 s on 4 vCPUs (AMD EPYC).", "The learned potential PET-OMat, screening and relaxations of candidate slabs, 3 runs (at most 112 atoms): from 20 s (1 face) to 64 s (13 faces) on 16 vCPUs, summing to 1.8 min.", "r²SCAN relaxation in a fixed cell, 5 runs (cell with vacuum): from 27 s (16 atoms, 100 k-points, 3 steps) to 61 s (16 atoms, 100 k-points, 5 steps) on 16 vCPUs (Intel Xeon), summing to 3.5 min.", "r²SCAN single point, 5 runs: from 14 s (8 atoms, 1,700 k-points) to 1.8 min (32 atoms, 100 k-points, cell with vacuum) on 16 vCPUs (Intel Xeon), summing to 4.1 min.", "r²SCAN single point, 5 runs: from 20 s (4 atoms, 3,332 k-points) to 58 s (16 atoms, 196 k-points, cell with vacuum) on 4 vCPUs (Intel Xeon), summing to 3.2 min.", "Together these used 2.7 vCPU-hours.", "These runs were for 5 cuts of its faces together."]}}